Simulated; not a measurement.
{"formula": "TiO2", "space_group": "I4_1/amd", "property": "point defect", "of": {"defect": "Zr on Ti's site"}, "method": {"name": "HSE06 supercell at one k-point, with the atoms relaxed from where r²SCAN left them after a search in PBEsol, and corrected for its size, with r²SCAN's changes of energy in a larger supercell of 144 atoms", "program": "VASP 6.6.1, with our DFT code for the band gap and the permittivities, and pydefect 0.10.1 for the correction", "known_error": "Twelve levels of V to Ni in five semiconductors, none an oxide or halide, lay 0.2 eV too near the valence band on average and up to 0.75; those tests had no larger supercell, no relaxation in the hybrid and no 4d or 5d guest. This method failed a later check on impurities of many sorts, though it would have passed without the cases in Ge. It missed 11 of 52 measured levels, and we allowed at most a fifth. With each missed one put at a band edge, it was off by 17% of the gap on average, and a guess of mid-gap by 24%. That leaves out 54 more, which it hadn't settled or hadn't been run for. Of the 33 in hosts other than Ge it missed 2, and was off by 9%, against that guess's 24%."}, "notes": ["Charges from +2 to −2 were calculated, in a supercell of 72 atoms whose images lie 9.6 Å apart. There, at one mean-value k-point, away from Γ, VASP relaxed 18 defect structures with PBEsol, and then, with r²SCAN, the best at each charge that the defect held. A relaxation stops, often at its first step in the second functional, once it is predicted to gain under 4 meV more in the first or 8 meV in the second, and that gain is counted. One that runs out of steps may have up to 50 meV left. The size correction (after Kumagai and Oba) uses a static permittivity of 27 to 57 by axis.", "Where Zr has a partly filled d or f shell, its levels are less sure, since its starting structures and spins come from semilocal functionals, and a hybrid too can misplace such a shell.", "An electron that might trap itself beside it wasn't sought. This Zr has no valence electron left to give once the defect's charge is 0, so at +2 the further holes are on the host's atoms. Only the nearest neighbours are listed, so longer bonds may be left out.", "In such a compound of Ti, HSE06's gap may be too wide as well as too narrow, and the levels' depths err with it.", "The remaining notes are on the crystal's structure and ground state.", "The gap in r²SCAN is typically 20 to 30% too narrow, by our tests."], "caution": "Some of these results are doubtful; see the notes after them.", "values": {"host_band_gap_eV": 3.67, "stable_charges": null, "transition_levels": [{"charges": "+2/+1", "above_valence_band_eV": null, "below_conduction_band_eV": null}, {"charges": "+1/0", "above_valence_band_eV": null, "below_conduction_band_eV": null}]}, "structure": {"origin_choice": 2, "cell": {"a": 3.778, "c": 9.583}, "sites": [["Ti", "4a", 0, 0.75, 0.125], ["O", "8e", 0, 0.25, 0.0823]], "relaxed_in": "r²SCAN", "starting_structure": "a measured one from the Crystallography Open Database"}, "ground_state": {"method": "r²SCAN", "program": "our DFT code", "energy_above_hull_meV_per_atom": 0, "magnetic_order": "none"}, "notes_on_the_results": {"notes": ["VASP then relaxed the perfect cell and three of the defect's structures in HSE06, on the same lattice. The perfect cell's atoms moved by up to 0.01 Å, which gained 0.03 eV, and the defect's structures were given the same moves beforehand. The valence-band top is the perfect cell's highest level, moved by r²SCAN's step from its k-point to the true top. The gap of 3.67 eV is HSE06's by our DFT code on r²SCAN's structure, plus the 0.03 eV by which relaxing widened it at the cell's k-point.", "The study in r²SCAN has these doubts. A hole traps itself beside it by 0.45 eV, and in the perfect crystal by 0.35 eV, so the defect hardly binds it, and the energy and levels at a charge of +1 aren't counted. Whether a charge more positive than 0 is stable isn't known, since that turns on an energy that this method can't give. The hybrid started only from its structures, so a level beside a charge of +1 isn't settled here either.", "With r²SCAN, VASP also relaxed the states that are stable or nearly so in a larger supercell, of 144 atoms whose images lie 12.2 Å apart, and corrected them likewise. That changed their energies by +0.10 eV at +2, +0.02 eV at +1 and −0.01 eV at 0. HSE06 wasn't run in that cell, and its energies at those charges are given the same changes.", "As the Fermi level rises through the gap, the defect's charge seems to go from +2 to +1, then 0. (+2/+1) isn't settled, and came out 0.38 eV above the valence-band top and 3.29 eV below the conduction-band bottom. (+1/0) isn't settled, and came out 0.58 eV above the valence-band top and 3.08 eV below the conduction-band bottom. No negative state was found to be stable in the gap.", "Counting from the valence-band top, the study from r²SCAN's energies, in HSE06's gap of 3.64 eV on r²SCAN's structure, has (+2/+1) unsettled at 0.14 eV; (+1/0) at 0.45 eV. That study's energy at a charge of +1 isn't plain r²SCAN's, whose self-interaction tends to spread a carrier. The trapped hole's energy is taken from its orbital, as calculated in the same structure without that carrier. Not all of that study's levels are settled.", "At a charge of 0, it has 6 O at 2.03 to 2.11 Å, where Ti had 6 O at 1.93 to 1.98 Å. At a charge of +1, with one unpaired electron and 72% of the atoms' spin on one O, it has 6 O at 2.02 to 2.29 Å, where Ti had 6 O at 1.93 to 1.98 Å. At a charge of +2, it has 6 O at 1.96 to 2.10 Å, where Ti had 6 O at 1.93 to 1.98 Å, and 2 O atoms have moved 0.8 Å off their sites, and two O have formed a bond of 1.48 Å.", "The defect's own relaxation in HSE06 gained 0.06 eV at +2, 0.04 eV at +1 and 0.00 eV at 0. With self-interaction taken out, the study in r²SCAN traps a hole 0.45 eV from the valence-band top, at a charge of +1. Methods can differ by half an eV or more on such a carrier, even on one structure.", "The following capture's numbers are only for information, and aren't settled, since its level isn't. At a charge of +1 the defect can capture an electron from the conduction-band bottom, which frees 3.08 eV. The atoms then move, by 2.3 amu^½ Å in mass-weighted distance, and give 1.40 eV to phonons, so the emission peaks at 1.68 eV. Of that relaxation, 0.28 eV is the correction for the cell's size, mostly for the ions' polarisation beyond it. The motion and its forces are only those within the cell. By the forces that set off that motion, the phonons' mean energy is 59 meV, and so the Huang–Rhys factor is 24. That makes the band 0.68 eV wide at half its height in the cold, and 0.75 eV at 300 K. The two states' parabolas cross 0.51 eV up, which is the classical barrier to capture without light. Any error in HSE06's gap passes into these energies.", "This defect has settled charges or levels only in r²SCAN, so no other functional confirms them. The defect wasn't calculated in DD-RSH-CAM."]}, "run_times": {"this_property": ["Our DFT code, r²SCAN single point (6 atoms, 147 k-points): 3 s on 4 vCPUs (AMD EPYC).", "Our DFT code, HSE06 single point with band energies (6 atoms, 147 k-points, bands at 5 k-points): 23 s on 16 vCPUs (AMD EPYC).", "Our DFT code, r²SCAN single point with band energies (6 atoms, 243 k-points, bands at 4 k-points): 7 s on 4 vCPUs (AMD EPYC).", "Our DFT code, r²SCAN DFPT Γ-point phonons, permittivity and Born charges with their ground state (6 atoms, 200 k-points, further k-points of its own for the field's response): 23 s on 4 vCPUs (Intel Xeon).", "pydefect, finite-size charge corrections, 25 runs: 2 to 5 s each on 4 vCPUs (AMD EPYC), summing to 63 s.", "Its runs, timed or not, include those on the perfect crystal, and the semilocal search for the defect's structures."]}}